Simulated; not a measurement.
{"formula": "La2O2(CN2)", "space_group": "P6_3/mmc", "property": "relaxed structure and formation energy", "method": {"name": "r²SCAN", "program": "dft", "known_error": "On compounds other than oxides and halides in our tests, it missed measured formation enthalpies by 0.06 eV per atom and volumes by 1.6% on average. Its competing phases and elements may have used any of our builds. Put on one zero, their energies agreed within 0.13 meV per atom in nine of ten, but about one magnetic run in fifty ended in another state."}, "notes": ["A learned potential took the relaxation's first steps, and DFT finished it. No distortion of lower symmetry was looked for, except any that an order of spins or orbitals brings, so the crystal may be unstable against one.", "The hull is built from a list of measured and predicted phases of these elements, in the same method. Most of those were relaxed by a learned potential and then loosely by DFT, which in a few left the potential's cell as it was.", "The formation energy is relative to double hcp La, graphite, O₂ molecules and N₂ molecules.", "The gap in r²SCAN is typically 20 to 30% too narrow, by our tests."], "caution": "Some of these results are doubtful; see the notes after them.", "structure": {"cell": {"a": 3.997, "c": 16.827}, "sites": [["La", "4f", "1/3", "2/3", 0.0913], ["C", "2b", 0, 0, 0.25], ["O", "4f", "1/3", "2/3", 0.5517], ["N", "4e", 0, 0, 0.177]], "relaxed_in": "r²SCAN", "before_relaxation": {"source": "a guess, made by putting other elements into another crystal's structure, and relaxing or resizing it with learned potentials", "space_group": "P6_3/mmc", "cell": {"a": 3.99, "c": 16.883}, "sites": [["La", "4f", "1/3", "2/3", 0.0912], ["C", "2b", 0, 0, 0.25], ["O", "4f", "1/3", "2/3", 0.5514], ["N", "4e", 0, 0, 0.1774]]}}, "values": {"formation_energy_eV_per_atom": -2.325, "energy_above_hull_meV_per_atom": 0, "cohesive_energy_eV_per_atom": 6.72, "band_gap_eV": 4.05, "gap_is_direct": false, "least_direct_gap_eV": 4.1, "density_g_per_cm3": 4.99, "volume_Å3_per_atom": 16.63, "magnetic_order": "none", "dimensions_of_bonding": 3, "is_polar": false, "nearest_neighbours_Å": {"C–N": 1.23, "La–O": 2.4}, "neighbours": {"La": "4 O (3 at 2.40 and 1 at 2.41 Å) and 3 N at 2.72 Å", "C": "2 N at 1.23 Å (180° apart)", "O": "4 La (3 at 2.40 and 1 at 2.41 Å)", "N": "1 C at 1.23 Å and 3 La at 2.72 Å"}, "shortest_distances_of_other_pairs_Å": {"La–La": 3.84}, "lowest_mixture_of_other_formulas": [{"formula": "La2O(CN2)2", "space_group": "C2/c", "share_of_atoms": 0.643, "formation_energy_eV_per_atom": -1.471, "structure_is_from": "the Materials Project"}, {"formula": "La2O3", "space_group": "P-3m1", "share_of_atoms": 0.357, "formation_energy_eV_per_atom": -3.683, "structure_is_from": "the Materials Project"}], "energy_above_that_mixture_meV_per_atom": -65}, "notes_on_the_results": {"notes": ["Through its 4 O and 3 N, La shares edges with 9 La. That count leaves out C.", "Another structure of this formula, one built by analogy with a form of Pr₂CO₂N₂, in space group P-3m1, lies 2 meV per atom below the crystal, which counts as a tie, and has nearly the same volume.", "The relaxed crystal is itself among the listed phases, one built by analogy with a form of Y₂CO₂N₂.", "No moments survive from a start with parallel spins.", "The band gap is indirect, from a point near k = (0.09, 0.06, 0) to K. The least direct gap lies at a point near k = (0.32, 0.32, 0). Here k is in the reciprocal axes of the conventional cell."]}, "run_times": {"relaxation_and_ground_state": ["The learned potential PET-MAD, first guess at the structure, which DFT may not use (14 atoms): 12 s on 4 vCPUs (Intel Xeon).", "r²SCAN single point, 2 runs (14 atoms): 15 s (72 k-points, spin-polarised) and 15 s (300 k-points) on 4 vCPUs (AMD EPYC).", "r²SCAN relaxation (14 atoms, 72 k-points, 6 steps): 17 s on 4 vCPUs (AMD EPYC).", "r²SCAN single point with band energies, 3 runs (14 atoms, 72 k-points): from 13 s (bands at 28 k-points) to 16 s (bands at 58 k-points) on 4 vCPUs (AMD EPYC), summing to 43 s.", "Together these used 6.8 vCPU-minutes."]}}